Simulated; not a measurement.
{"formula": "BaAl2Te4", "space_group": "I4/m", "property": "orbital make-up of the electronic states", "method": {"name": "r²SCAN+rVV10, with Löwdin's projections of the states", "program": "our DFT code", "known_error": "In our tests on 61 crystals, our DFT code and VASP agreed within 0.05 eV on a centre and 1 point on a share nine times in ten, but another choice of orbitals often changes a share by 10 to 60% of itself, and typically moves a centre by 0.1 eV, or by 0.3 for an early metal's d and 0.7 for a metal's p."}, "notes": ["Our DFT code projects the states on free atoms' orbitals, made orthogonal by Löwdin's method, and our own script averages over energy, so counts and shares are approximate.", "A shell's centre is the mean energy of the middle 80% of its filled states, over all its element's atoms, and its marks are the means around their 10% and 90% points. Its count includes its share of the bonds, so a formally empty shell has one too.", "Energies are from the valence-band top, and states are counted down to −17 eV. A shell may have gaps between its marks, so its centre is a mean and needn't be a level. Weight in a distant band can pull a mark far out, and the centre too.", "The shares of the highest filled and the lowest empty state are means over any states that are degenerate with them. Those within 0.3 eV can differ, since a flatter band nearby can outweigh that state.", "The empty d shell of Ba is projected on for the shares, and not for the counts.", "The d shell of Ba is wide enough to take in part of the neighbours' states, so its weight in the filled states can be too high.", "These states are calculated without spin–orbit coupling, which would split Ba 5p and Te 5p.", "The remaining notes are on the crystal's structure and ground state.", "The crystal lies 70 meV per atom above another structure of this formula, a measured one (COD 1536649) in space group P4/nbm.", "The gap in r²SCAN+rVV10 is typically 20 to 30% too narrow, by our tests.", "With spin–orbit coupling a gap in r²SCAN+rVV10 is usually too narrow, so it needn't be nearer the real one than the gap without."], "caution": "Some of these results are doubtful; see the notes after them.", "structure": {"cell": {"a": 8.665, "c": 6.443}, "sites": [["Ba", "2a", 0, 0, 0], ["Al", "4d", 0, 0.5, 0.25], ["Te", "8h", 0.1951, 0.3609, 0]], "relaxed_in": "r²SCAN+rVV10", "starting_structure": "a calculated one from the Alexandria database"}, "values": {"filled_shells": {"Ba 5p": {"electrons_per_atom": 6.0, "centre_eV": -13.5, "lower_mark_eV": -13.5, "upper_mark_eV": -13.4}, "Al 3p": {"electrons_per_atom": 1.9, "centre_eV": null, "lower_mark_eV": null, "upper_mark_eV": -1.1}, "Te 5s": {"electrons_per_atom": 1.7, "centre_eV": -10.25, "lower_mark_eV": -11.2, "upper_mark_eV": -5.9}, "Te 5p": {"electrons_per_atom": 4.6, "centre_eV": -1.77, "lower_mark_eV": -4.2, "upper_mark_eV": -0.4}}, "shares_within_0.3_eV_of_the_valence_band_top_percent": {"Te 5p": 91, "Al 3p": 2, "Ba 5d": 2, "Te 5s": 1, "the rest": 3}, "shares_within_0.3_eV_of_the_conduction_band_bottom_percent": {"Te 5p": 25, "Ba 5d": 19, "Al 3p": 8, "Te 5s": 1, "the rest": 46}, "shares_of_the_highest_filled_state_percent": {"Te 5p": 91, "Al 3p": 6, "the rest": 2}, "shares_of_the_lowest_empty_state_percent": {"Te 5p": 38, "the rest": 62}}, "ground_state": {"method": "r²SCAN+rVV10", "program": "our DFT code", "energy_above_hull_meV_per_atom": 70, "magnetic_order": "none"}, "notes_on_the_results": {"notes": ["Part of Al 3p lies far down, among the s bands, which pull its lower mark down to −10.6 eV, and can pull its centre too, which comes out at −4.73 eV, so neither is given as a value.", "The highest energy at which Ba 5p holds most of the states is −13.41 eV, and the next band begins 1.70 eV above that.", "The rest of the states lies in shells that aren't named, such as most elements' outer s, or in no orbital, as between the atoms. At the conduction-band bottom it is so large that the named shells are a poor description. Most metals' empty p shells aren't projected on, so their neighbours' counts and shares take in part of that weight."]}, "run_times": {"this_property": ["Our DFT code, r²SCAN+rVV10 single point with density of states, 2 runs (7 atoms, 5×5×5 k-mesh, 11×11×11 k-mesh for the density of states): 22 to 41 s each on 16 vCPUs (Intel Xeon).", "Of these, the runs added for the analysis of the shells (methods run: r²SCAN+rVV10) used 5.9 vCPU-minutes.", "Of these, the runs added for the analysis of the band edges (methods run: r²SCAN+rVV10) used 11 vCPU-minutes.", "A calculation may also rest on runs that weren't added for it."]}}